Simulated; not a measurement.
{"formula": "CrMnRuSn", "space_group": "F-43m", "property": "Bader charges", "method": {"name": "r²SCAN, with Bader's analysis of the density", "program": "our DFT code", "known_error": "In our tests on over 100 crystals, our DFT code's and VASP's mean charges of an element differed by 0.01 e in the median, and by about 0.3 e at most, in perchlorates, where our DFT code's match a calculation with all the electrons."}, "notes": ["A Bader charge is not an oxidation state: in a salt it's usually smaller, and in an alloy it also counts how the atoms share the space.", "Our own script averages the atoms' charges, and gives any maximum of the density on a bond between two like atoms of a non-metal or metalloid to those atoms.", "Electrons between the atoms, as in an electride, count as an atom's unless the density has a maximum there.", "The values leave out spin–orbit coupling.", "The remaining notes are on the crystal's structure and ground state.", "r²SCAN can give a metal moments that are too large, or that the real one lacks, and can choose the wrong order."], "values": {"mean_charges_e": {"Cr": 0.48, "Mn": 0.52, "Ru": -0.99, "Sn": -0.01}, "mean_basin_volumes_Å3": {"Cr": 12.5, "Mn": 12.1, "Ru": 19.1, "Sn": 18.0}}, "structure": {"cell": {"a": 6.272}, "sites": [["Cr", "4a", 0, 0, 0], ["Mn", "4c", 0.25, 0.25, 0.25], ["Ru", "4b", 0.5, 0.5, 0.5], ["Sn", "4d", 0.75, 0.75, 0.75]], "relaxed_in": "r²SCAN", "starting_structure": "a calculated one from the Alexandria database"}, "ground_state": {"method": "r²SCAN", "program": "our DFT code", "energy_above_hull_meV_per_atom": 0, "magnetic_order": "ferrimagnetic"}, "run_times": {"this_property": ["Our DFT code, r²SCAN single point with Bader charges (4 atoms, 15×15×15 k-mesh, spin-polarised): 43 s on 4 vCPUs (AMD EPYC)."]}}